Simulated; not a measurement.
{"formula": "Au2GaAl3", "space_group": "P-4m2", "property": "Bader charges", "method": {"name": "r²SCAN, with Bader's analysis of the density", "program": "our DFT code", "known_error": "In our tests on over 100 crystals, our DFT code's and VASP's mean charges of an element differed by 0.01 e in the median, and by about 0.3 e at most, in perchlorates, where our DFT code's match a calculation with all the electrons."}, "notes": ["Sites are numbered by element in the order of the structure's list, and are given only where an element's atoms differ by 0.05 e or more.", "A Bader charge is not an oxidation state: in a salt it's usually smaller, and in an alloy it also counts how the atoms share the space.", "Our own script averages the atoms' charges, and gives any maximum of the density on a bond between two like atoms of a non-metal or metalloid to those atoms.", "Electrons between the atoms, as in an electride, count as an atom's unless the density has a maximum there.", "The values leave out spin–orbit coupling."], "values": {"mean_charges_e": {"Au": -3.05, "Ga": 0.46, "Al": 1.88}, "charges_of_unlike_sites_e": {"Al1": 1.84, "Al2": 1.88, "Al3": 1.91}, "mean_basin_volumes_Å3": {"Au": 34.6, "Ga": 16.0, "Al": 7.9}}, "structure": {"cell": {"a": 4.258, "c": 6.007}, "sites": [["Au", "2g", 0, 0.5, 0.2547], ["Ga", "1a", 0, 0, 0], ["Al", "1b", 0.5, 0.5, 0], ["Al", "1c", 0.5, 0.5, 0.5], ["Al", "1d", 0, 0, 0.5]], "relaxed_in": "r²SCAN", "starting_structure": "a calculated one from the Open Quantum Materials Database"}, "ground_state": {"method": "r²SCAN", "program": "our DFT code", "energy_above_hull_meV_per_atom": 5, "magnetic_order": "none"}, "run_times": {"this_property": ["Our DFT code, r²SCAN single point with Bader charges (6 atoms, 810 k-points): 18 s on 4 vCPUs (AMD EPYC)."]}}